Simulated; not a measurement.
{"formula": "YCr2MoO6", "space_group": "R3", "property": "effective masses", "method": {"name": "r²SCAN+U without spin–orbit coupling or phonons, as the bare bands' conductivity masses, averaged over each edge's carriers at 300 K", "program": "Our DFT code and BoltzTraP2 26.3.1"}, "notes": ["A carrier's mass is the harmonic mean over directions.", "The distance to the next band is the least at one k-point, among the states within 0.1 eV of the edge.", "A density-of-states mass is that of one band with both spins which would hold as many carriers.", "The moments are held in their order, which a real crystal may have lost at 300 K. Another order, even of nearly the same energy, can halve or double a heavy mass.", "These masses can depend strongly on the U, and with the same U two codes differed by a quarter in one of our tests. Real carriers in such a crystal may hop as small polarons, which are left out.", "Coordinates of k are in the reciprocal axes of the conventional cell.", "The remaining notes are on the crystal's structure and ground state.", "In r²SCAN+U, our DFT code puts Mo₂O₃, of which our lists have no measured sample, 0.2 eV per Mo below a mixture of Mo and MoO₂, with the metal at its fitted energy. VASP, whose U acts on other orbitals, puts it 0.1 eV above. So the energy of a reaction in which trivalent Mo changes its valence is unsure by a few tenths of an eV per Mo, which can bear on the energy above the hull.", "The gap in r²SCAN+U may be too narrow, but a U on Mo or W can also open a gap in a crystal that is really a metal.", "r²SCAN+U can choose the wrong magnetic order, or give one to a crystal that really has none."], "caution": "Some of these results are doubtful; see the notes after them.", "structure": {"cell": {"a": 5.306, "c": 13.758}, "sites": [["Y", "3a", 0, 0, 0], ["Cr", "3a", 0, 0, 0.2168], ["Cr", "3a", 0, 0, 0.7237], ["Mo", "3a", 0, 0, 0.5196], ["O", "9b", 0.0521, 0.3461, 0.7934], ["O", "9b", 0.0736, 0.7229, 0.291]], "relaxed_in": "r²SCAN+U (U = 1 eV on Cr and 2.7 eV on Mo)", "starting_structure": "a calculated one from the Alexandria database"}, "values": {"electron_mass_mₑ": 1.8, "electron_masses_by_direction_mₑ": {"in the ab plane": 1.8, "along c": 1.9}, "electron_density_of_states_mass_mₑ": 5.0, "effective_density_of_conduction_states_at_300_K_per_cm3": 2.8e+20, "conduction_bottom_at": "zone-boundary point k = (0, 0.5, 1)", "distance_to_the_next_conduction_band_of_its_spin_eV": 0.0, "distance_to_the_conduction_bottom_of_the_other_spin_eV": 0.95, "hole_mass_mₑ": 4.3, "hole_masses_by_direction_mₑ": {"in the ab plane": 6.6, "along c": 2.6}, "hole_density_of_states_mass_mₑ": 8.9, "effective_density_of_valence_states_at_300_K_per_cm3": 6.7e+20, "valence_top_at": "near k = (0.1, 0.34, 1.2)", "distance_to_the_next_valence_band_of_its_spin_eV": 0.07, "distance_to_the_valence_top_of_the_other_spin_eV": 0.42}, "ground_state": {"method": "r²SCAN+U", "program": "our DFT code", "energy_above_hull_meV_per_atom": 78, "magnetic_order": "ferrimagnetic"}, "notes_on_the_results": {"notes": ["HSE06 puts the valence top at zone-boundary point k = (0, 0, 1.5), so the holes' masses may differ from these."], "on_the_method": {"known_error": "We have no test on magnets or on bands as narrow as its holes', whose masses depend strongly on the functional and the U, and whose real carriers often hop as small polarons."}}, "run_times": {"this_property": ["Our DFT code, r²SCAN+U single point with band energies, 5 runs (10 atoms, 7×7×7 k-mesh, spin-polarised): from 16 s (bands at 78 k-points) to 32 s (bands at 320 k-points) on 16 vCPUs (AMD EPYC), summing to 2.0 min.", "Our DFT code, r²SCAN+U single point with band energies (10 atoms, 7×7×7 k-mesh, bands at 2 k-points, spin-polarised): 27 s on 4 vCPUs (AMD EPYC).", "BoltzTraP2, band interpolation and Boltzmann transport (10 atoms, 7 bands, 603 irreducible k-points): 13 s on 4 vCPUs (AMD EPYC).", "Together these used 34 vCPU-minutes."]}}